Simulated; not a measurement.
{"formula": "Rb3PaS8", "space_group": "I-42m", "property": "spin–orbit splittings at the band edges", "method": {"name": "r²SCAN with spin–orbit coupling", "program": "dft", "known_error": "In our tests on 11 semiconductors with no atom heavier than tellurium, r²SCAN's split-off energies were typically 5% under the measured ones (in Carrier and Wei, arXiv:cond-mat/0403409), while its gaps are usually too narrow, and its spin splittings have had only one test against measurement (Sakano et al., arXiv:1205.3005)."}, "notes": ["The bands, and so the gap, were made self-consistent with spin–orbit coupling, with no atom moved.", "Coordinates of k are in the reciprocal axes of the conventional cell.", "The remaining notes are on the crystal's structure and ground state.", "Few compounds of Pa have been made, so a missing competing phase is likelier than usual.", "The gap in r²SCAN+rVV10 is typically 20 to 30% too narrow, by our tests.", "With spin–orbit coupling a gap in r²SCAN+rVV10 is usually too narrow, so it needn't be nearer the real one than the gap without."], "values": {"r²SCAN_gap_without_the_coupling_eV": 1.79, "r²SCAN_gap_with_the_coupling_eV": 1.59, "valence_top_at": "zone-boundary point k = (0.5, 0.5, 0)", "conduction_bottom_at": "near k = (0.5, 0, 0.33)", "valence_spin_splitting_meV": 0, "valence_spin_splitting_coefficient_α_eV_Å": "under 0.05", "conduction_spin_splitting_meV": 12, "conduction_spin_splitting_coefficient_α_eV_Å": 0.06}, "structure": {"cell": {"a": 8.537, "c": 9.566}, "sites": [["Rb", "2a", 0, 0, 0], ["Rb", "4d", 0, 0.5, 0.25], ["Pa", "2b", 0, 0, 0.5], ["S", "8i", 0.1432, 0.1432, 0.2851], ["S", "8i", 0.2244, 0.2244, 0.4782]], "relaxed_in": "r²SCAN+rVV10", "starting_structure": "a guess, made by putting other elements into another crystal's structure, and relaxing or resizing it with learned potentials"}, "ground_state": {"method": "r²SCAN+rVV10", "program": "dft", "energy_above_hull_meV_per_atom": 0, "magnetic_order": "none"}, "notes_on_the_results": {"notes": ["Without the coupling, neither edge is a threefold level that lies clear of the other bands, so no split-off energy is given.", "Spins at the valence edge: the band's two branches lie within 1 meV of each other. Near the zone-boundary point k = (0.5, 0.5, 0) they have no splitting that is linear in k, or one with a coefficient under 0.05 eV Å. The fit gives about 0.025, which is too small to be resolved here.", "Spins at the conduction edge: the band's two branches lie 12 meV apart. The edge lies 0.109 Å⁻¹ from the zone-boundary point k = (0.5, 0, 0.5), where time reversal makes them meet, and 2.5 meV lower than the band there. Near that point they part by 2αk, with a linear coefficient α of 0.06 eV Å roughly along [1 0 −3] and under 0.05 across it. The spins keep mostly to one axis, along [1 0 2]. Their component along it makes up 97% of their squared length, with each direction of k weighted by its splitting squared. The points that are equivalent to it, or nearly, have other axes, and over them all the share is 81%. Rashba's pattern makes up 10% of the spins' squared length, with the same weights."]}, "run_times": {"this_property": ["r²SCAN single point, 2 runs (12 atoms): 7 s (3×3×3 k-mesh) and 12 s (5×5×5 k-mesh) on 4 vCPUs (Intel Xeon).", "r²SCAN single point with band energies, 2 runs (12 atoms, 3×3×3 k-mesh): 14 s (bands at 22 k-points) and 18 s (bands at 38 k-points) on 4 vCPUs (Intel Xeon).", "r²SCAN+SOC single point with band energies (12 atoms, 3×3×3 k-mesh, with a search for the band edges over many further k-points): 16 s on 16 vCPUs (AMD EPYC).", "Together these used 7.7 vCPU-minutes."]}}